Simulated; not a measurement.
{"formula": "CdP2", "space_group": "I4_122", "property": "Seebeck coefficient against doping and temperature", "of": {"carriers": "electrons"}, "method": {"name": "Boltzmann equation at a constant relaxation time, on r²SCAN's bands with spin–orbit coupling", "program": "The DFT code and BoltzTraP2 26.3.1", "known_error": "In our tests on 18 doped crystals with gaps under 1 eV in r²SCAN, it missed 76 measured coefficients by 24 μV/K in the median, and nine in ten by under 100."}, "notes": ["BoltzTraP2 interpolated the bands from 295 k-points that symmetry leaves distinct, and misses further points near the edges by about 1 meV.", "Each mass is that of one parabolic band with as many electrons and the same conductivity or Seebeck coefficient. Those are of the electrons alone, and count the undoped crystal's own among them.", "The values without an axis are for grains of all orientations side by side.", "While one sign of carrier conducts, the coefficient depends on how the relaxation time changes with energy, and not on its length. The second set of values has scattering in proportion to the density of states, which in doped crystals missed measurements by more, nearly always falling short, and sometimes had the wrong sign.", "Doping only moves the Fermi level in the static crystal's bands, which is crude at 10²¹ per cm³. Phonon drag and polarons are left out, and whether the crystal can be so doped or so heated isn't calculated."], "caution": "Some of these results are doubtful; see the notes after them.", "values": {"net_doping_per_cm3": [1e+18, 1e+19, 1e+20, 1e+21], "seebeck_coefficient_microvolt_per_K": {"300 K": [-404, -213, -68, null], "600 K": [-494, -299, -127, null], "900 K": [-536, -356, -176, null]}, "seebeck_coefficient_with_scattering_by_density_of_states_microvolt_per_K": {"300 K": [-356, -171, -44, null], "600 K": [-445, -251, -84, null], "900 K": [-488, -299, -119, null]}, "seebeck_coefficient_by_axis_microvolt_per_K": {"a": {"300 K": [-405, -214, -71, null], "600 K": [-502, -307, -141, null], "900 K": [-535, -375, -199, null]}, "c": {"300 K": [-403, -212, -67, null], "600 K": [-492, -297, -123, null], "900 K": [-536, -350, -168, null]}}, "conductivity_over_relaxation_time_1e18_per_ohm_m_s": {"300 K": [0.089, 0.89, 8.6, null], "600 K": [0.087, 0.87, 8.5, null], "900 K": [0.088, 0.85, 8.4, null]}, "conductivity_over_relaxation_time_by_axis_1e18_per_ohm_m_s": {"a": {"300 K": [0.029, 0.29, 2.9, null], "600 K": [0.029, 0.29, 3.0, null], "900 K": [0.032, 0.3, 3.2, null]}, "c": {"300 K": [0.21, 2.1, 20, null], "600 K": [0.2, 2.0, 20, null], "900 K": [0.2, 1.9, 19, null]}}, "undoped_seebeck_coefficient_microvolt_per_K": {"600 K": -232, "900 K": -165}, "undoped_seebeck_coefficient_with_scattering_by_density_of_states_microvolt_per_K": {"600 K": -593, "900 K": -421}, "undoped_seebeck_coefficient_by_axis_microvolt_per_K": {"a": {"600 K": 203, "900 K": 129}, "c": {"600 K": -450, "900 K": -319}}, "undoped_conductivity_over_relaxation_time_1e18_per_ohm_m_s": {"600 K": 0.00041, "900 K": 0.018}, "undoped_conductivity_over_relaxation_time_by_axis_1e18_per_ohm_m_s": {"a": {"600 K": 0.00021, "900 K": 0.0095}, "c": {"600 K": 0.00082, "900 K": 0.036}}, "undoped_carriers_of_each_sign_per_cm3": {"600 K": 3000000000000000.0, "900 K": 1.4e+17}, "fermi_level_above_the_conduction_band_bottom_eV": {"300 K": [-0.06, 0.01, 0.15, null], "600 K": [-0.17, -0.04, 0.14, null], "900 K": [-0.3, -0.12, 0.11, null]}, "conductivity_mass_in_electron_masses": {"300 K": [0.32, 0.32, 0.33, null], "600 K": [0.32, 0.32, 0.33, null], "900 K": [0.33, 0.33, 0.34, null]}, "seebeck_mass_in_electron_masses": {"300 K": [0.5, 0.5, 0.5, null], "600 K": [0.5, 0.51, 0.52, null], "900 K": [0.53, 0.53, 0.56, null]}, "highest_power_factor_over_relaxation_time_1e10_W_per_m_K2_s": {"300 K": 4.7, "600 K": 15, "900 K": 32}, "doping_at_that_power_factor_per_cm3": {"300 K": 3e+19, "600 K": 4e+20, "900 K": 5e+20}, "seebeck_coefficient_at_that_power_factor_microvolt_per_K": {"300 K": -132, "600 K": -68, "900 K": -91}, "with_a_coefficient_of_at_least_100_microvolt_per_K": {"highest_power_factor_over_relaxation_time_1e10_W_per_m_K2_s": {"600 K": 14, "900 K": 31}, "doping_at_that_power_factor_per_cm3": {"600 K": 2e+20, "900 K": 4e+20}, "seebeck_coefficient_at_that_power_factor_microvolt_per_K": {"600 K": -101, "900 K": -101}}, "gap_of_these_bands_eV": 0.98}, "structure": {"cell": {"a": 7.75, "c": 4.481}, "sites": [["Cd", "4a", 0, 0, 0], ["P", "8f", 0.4234, 0.25, 0.125]], "relaxed_in": "r²SCAN", "starting_structure": "a calculated one from the Alexandria database"}, "ground_state": {"method": "r²SCAN", "program": "dft", "energy_above_hull_meV_per_atom": 20, "magnetic_order": "none"}, "notes_on_the_results": {"notes": ["The undoped crystal's own electrons and holes change the coefficient by 10 μV/K or more up to 10¹⁸ per cm³ at 900 K, and the second set's often at heavier doping and lower temperature too. Those values hang on the gap, and on giving electrons and holes the same relaxation time. r²SCAN usually makes a gap too narrow. HSE06 gives these bands a gap of 1.36 eV.", "The bands have a gap of 0.98 eV, against a gap of 0.99 eV without spin–orbit coupling.", "Within 0.3 eV of their bottom, the conduction bands have minima at Γ (one valley) and at a point near k = (0, 0, 0.65) (2 valleys, 0.27 eV higher). Here k is in the reciprocal axes of the conventional cell. Valleys with a barrier of under 15 meV between them count as one.", "The undoped values hang on the gap, and the coefficient above all on the assumption that electrons and holes have the same relaxation time. At 600 K they hold only for a perfect crystal, since a real one's defects can outnumber so few carriers. At 300 K the gap is too wide for the sums to give them.", "A null Seebeck coefficient at one doping is where the Fermi level would lie over 0.5 eV beyond the gap, which wasn't calculated.", "The highest power factor is sought among the dopings of 10¹⁷ to 10²¹ per cm³ that give the coefficient the carriers' own sign, and leave the Fermi level within 0.5 eV of the gap. At 600 and 900 K its coefficient is under 100 μV/K in size, so the carriers' own conduction of heat would leave a poor thermoelectric.", "The remaining notes are on the crystal's structure and ground state.", "The crystal lies 20 meV per atom above another structure of this formula, one from the Materials Project in space group P4_12_12.", "At its size, the gap in r²SCAN is typically 20 to 40% too narrow, by our tests, and can be under half the real one."]}, "run_times": {"this_property": ["r²SCAN+SOC single point with band energies, 4 runs (6 atoms, 81 k-points): from 8 s (bands at 42 k-points) to 14 s (bands at 128 k-points) on 16 vCPUs (AMD EPYC), summing to 45 s.", "BoltzTraP2, band interpolation and Boltzmann transport (6 atoms, 12 bands, 295 irreducible k-points): 18 s on 4 vCPUs (AMD EPYC).", "BoltzTraP2, band interpolation and search for valleys (6 atoms, 12 bands, 295 irreducible k-points): 11 s on 4 vCPUs (AMD EPYC).", "Together these used 14 vCPU-minutes."]}}